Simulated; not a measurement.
{"formula": "Nb2CuSi2", "space_group": "C2/m", "property": "relaxed structure and formation energy", "method": {"name": "r²SCAN", "program": "dft", "known_error": "On alloys and other crystals with few anions or none in our tests, it missed measured formation enthalpies by 0.05 eV per atom and volumes by 1.5% on average. Its competing phases and elements may have used any of our builds. Put on one zero, their energies agreed within 0.13 meV per atom in nine of ten, but about one magnetic run in fifty ended in another state."}, "notes": ["A learned potential took the relaxation's first steps, and DFT finished it. No distortion of lower symmetry was looked for, except any that an order of spins or orbitals brings, so the crystal may be unstable against one.", "The hull is built from a list of measured and predicted phases of these elements, in the same method. Most of those were relaxed by a learned potential and then loosely by DFT, which in a few left the potential's cell as it was.", "In our tests the cohesive energies of 22 transition metals missed by 0.4 eV per atom on average, and a compound carries its elements' errors in proportion.", "The states at the Fermi level are averaged over about 0.1 eV.", "A label such as Nb1 counts that element's sites, in the structure's order.", "The formation energy is relative to bcc Nb, fcc Cu and diamond Si."], "values": {"formation_energy_eV_per_atom": -0.521, "energy_above_hull_meV_per_atom": 55, "cohesive_energy_eV_per_atom": 5.74, "band_gap_eV": 0.0, "states_at_fermi_level_per_eV_per_atom": 0.43, "unenhanced_sommerfeld_coefficient_mJ_per_K2_per_mol_of_atoms": 1.02, "density_g_per_cm3": 7.0, "volume_Å3_per_atom": 14.5, "magnetic_order": "none", "dimensions_of_bonding": 3, "is_polar": false, "nearest_neighbours_Å": {"Cu–Si": 2.25, "Nb–Si": 2.62}, "neighbours": {"Nb1": "6 Si (2 at 2.62, 2 at 2.66 and 2 at 2.74 Å), 4 Cu (2 at 2.78, 1 at 2.79 and 1 at 3.11 Å) and 5 Nb (1 at 3.16, 2 at 3.21 and 2 at 3.43 Å) [1 more Si at 3.29 Å]", "Nb2": "6 Si at 2.62 to 2.84 Å, 2 Cu at 2.85 Å and 7 Nb at 3.17 to 3.43 Å", "Cu": "4 Si (2 at 2.25, 1 at 2.31 and 1 at 2.40 Å) and 6 Nb at 2.78 to 3.11 Å", "Si1": "3 Cu (2 at 2.25 and 1 at 2.40 Å), 1 Si at 2.40 Å and 5 Nb (2 at 2.66, 1 at 2.73 and 2 at 2.74 Å)", "Si2": "1 Cu at 2.31 Å, 1 Si at 2.35 Å and 7 Nb (4 at 2.62, 1 at 2.69 and 2 at 2.84 Å)"}, "shortest_distances_of_other_pairs_Å": {"Cu–Cu": 3.14}, "lowest_mixture_of_other_formulas": [{"formula": "NbCuSi", "space_group": "P4/nmm", "share_of_atoms": 0.6, "formation_energy_eV_per_atom": -0.526, "structure_is_from": "OQMD"}, {"formula": "Nb5Si3", "space_group": "I4/mcm", "share_of_atoms": 0.229, "formation_energy_eV_per_atom": -0.738, "structure_is_from": "the Materials Project"}, {"formula": "NbSi2", "space_group": "P6_422", "share_of_atoms": 0.171, "formation_energy_eV_per_atom": -0.535, "structure_is_from": "the Materials Project"}], "energy_above_that_mixture_meV_per_atom": 55}, "structure": {"cell": {"a": 9.698, "b": 3.674, "c": 9.171, "beta": 117.47}, "sites": [["Nb", "4i", 0.0144, 0, 0.1788], ["Nb", "4i", 0.1909, 0, 0.6005], ["Cu", "4i", 0.2895, 0, 0.1527], ["Si", "4i", 0.3606, 0, 0.9346], ["Si", "4i", 0.4736, 0, 0.6126]], "relaxed_in": "r²SCAN", "before_relaxation": {"source": "a calculated one from the Alexandria database", "space_group": "C2/m", "cell": {"a": 9.771, "b": 3.706, "c": 9.203, "beta": 117.37}, "sites": [["Nb", "4i", 0.0151, 0, 0.1797], ["Nb", "4i", 0.1907, 0, 0.6002], ["Cu", "4i", 0.29, 0, 0.1529], ["Si", "4i", 0.361, 0, 0.9339], ["Si", "4i", 0.4721, 0, 0.6121]]}}, "notes_on_the_results": {"notes": ["Another structure of this formula, one from Alexandria in space group Immm, lies 31 meV per atom below the crystal. That structure has a formation energy of −0.552 eV per atom and 14.5 Å³ per atom, and is listed with 5 atoms in its primitive cell. On its own mesh of k-points, that structure's gap is zero in r²SCAN.", "No lower state came from starting with parallel spins."]}, "run_times": {"relaxation_and_ground_state": ["The learned potential PET-MAD, first guess at the structure, which DFT may not use (10 atoms): 9 s on 4 vCPUs (AMD EPYC).", "r²SCAN single point, 2 runs (10 atoms): 14 s (240 k-points, light settings) and 19 s (72 k-points, spin-polarised) on 4 vCPUs (Intel Xeon).", "r²SCAN single point, 3 runs (10 atoms): from 7 s (240 k-points, spin-polarised, light settings) to 19 s (588 k-points) on 16 vCPUs (Intel Xeon), summing to 35 s.", "r²SCAN relaxation (10 atoms, 288 k-points, 6 steps): 14 s on 16 vCPUs (Intel Xeon).", "r²SCAN single point with band energies (10 atoms, 384 k-points, bands at 432 k-points): 22 s on 16 vCPUs (Intel Xeon).", "Together these used 22 vCPU-minutes."]}}